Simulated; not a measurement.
{"formula": "Mg2TiRh3", "space_group": "P4/mmm", "property": "relaxed structure and formation energy", "method": {"name": "r²SCAN", "program": "dft", "known_error": "On alloys and other crystals with few anions or none in our tests, it missed measured formation enthalpies by 0.05 eV per atom and volumes by 1.5% on average. Its competing phases and elements may have used any of our builds. Put on one zero, their energies agreed within 0.13 meV per atom in nine of ten, but about one magnetic run in fifty ended in another state."}, "notes": ["A learned potential took the relaxation's first steps, and DFT finished it. No distortion of lower symmetry was looked for, except any that an order of spins or orbitals brings, so the crystal may be unstable against one.", "The hull is built from a list of measured and predicted phases of these elements, in the same method. Most of those were relaxed by a learned potential and then loosely by DFT, which in a few left the potential's cell as it was.", "In our tests the cohesive energies of 22 transition metals missed by 0.4 eV per atom on average, and a compound carries its elements' errors in proportion.", "The states at the Fermi level are averaged over about 0.1 eV.", "A label such as Rh1 counts that element's sites, in the structure's order.", "The formation energy is relative to hcp Mg, ω-Ti (lower in r²SCAN than its usual form) and fcc Rh."], "structure": {"cell": {"a": 3.086, "c": 9.266}, "sites": [["Mg", "2g", 0, 0, 0.3377], ["Ti", "1a", 0, 0, 0], ["Rh", "1d", 0.5, 0.5, 0.5], ["Rh", "2h", 0.5, 0.5, 0.1573]], "relaxed_in": "r²SCAN", "before_relaxation": {"source": "a calculated one from the Open Quantum Materials Database", "space_group": "P4/mmm", "cell": {"a": 3.102, "c": 9.31}, "sites": [["Mg", "2g", 0, 0, 0.3383], ["Ti", "1a", 0, 0, 0], ["Rh", "1d", 0.5, 0.5, 0.5], ["Rh", "2h", 0.5, 0.5, 0.1569]]}}, "values": {"formation_energy_eV_per_atom": -0.731, "energy_above_hull_meV_per_atom": 24, "cohesive_energy_eV_per_atom": 4.8, "band_gap_eV": 0.0, "states_at_fermi_level_per_eV_per_atom": 0.33, "unenhanced_sommerfeld_coefficient_mJ_per_K2_per_mol_of_atoms": 0.77, "density_g_per_cm3": 7.63, "volume_Å3_per_atom": 14.7, "magnetic_order": "none", "dimensions_of_bonding": 3, "is_polar": false, "nearest_neighbours_Å": {"Ti–Rh": 2.62, "Mg–Rh": 2.65}, "neighbours": {"Mg": "8 Rh (4 at 2.65 and 4 at 2.75 Å), 5 Mg (1 at 3.01 and 4 at 3.09 Å) and 1 Ti at 3.13 Å", "Ti": "8 Rh at 2.62 Å, 4 Ti at 3.09 Å and 2 Mg at 3.13 Å", "Rh1": "8 Mg at 2.65 Å and 6 Rh (4 at 3.09 and 2 at 3.18 Å)", "Rh2": "4 Ti at 2.62 Å, 4 Mg at 2.75 Å and 6 Rh (1 at 2.91, 4 at 3.09 and 1 at 3.18 Å)"}, "lowest_mixture_of_other_formulas": [{"formula": "Mg3TiRh4", "space_group": "P4/mmm", "share_of_atoms": 0.667, "formation_energy_eV_per_atom": -0.688, "structure_is_from": "OQMD"}, {"formula": "MgTiRh2", "space_group": "P4/mmm", "share_of_atoms": 0.333, "formation_energy_eV_per_atom": -0.838, "structure_is_from": "OQMD"}], "energy_above_that_mixture_meV_per_atom": 7}, "notes_on_the_results": {"notes": ["The crystal lies 24 meV per atom above another structure of this formula, one from Alexandria in space group Cmmm. That structure has a formation energy of −0.755 eV per atom and 14.6 Å³ per atom, and is listed with 12 atoms in its primitive cell. On its own mesh of k-points, that structure's gap is zero in r²SCAN.", "No lower state came from starting with parallel spins."]}, "run_times": {"relaxation_and_ground_state": ["The learned potential PET-MAD, first guess at the structure, which DFT may not use (6 atoms): 10 s on 4 vCPUs (AMD EPYC).", "r²SCAN single point, 5 runs (6 atoms): from 7 s (384 k-points, light settings) to 13 s (972 k-points) on 4 vCPUs (AMD EPYC), summing to 51 s.", "r²SCAN relaxation (6 atoms, 432 k-points, 5 steps): 13 s on 4 vCPUs (AMD EPYC).", "r²SCAN single point with band energies (6 atoms, 486 k-points, bands at 234 k-points): 16 s on 4 vCPUs (AMD EPYC).", "Together these used 6.0 vCPU-minutes."]}}